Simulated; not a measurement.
{"formula": "ZnS", "space_group": "P6_3mc", "property": "electronic permittivity and Born charges", "method": {"name": "HSE06 perturbation theory, with the ions held, on the structure from r²SCAN", "program": "dft", "known_error": "In our tests of HSE06 on 19 crystals without moments, the electronic permittivity was typically 2% from the measured one, and at worst 35% too low."}, "notes": ["Those differ slightly, which adds to the error of any difference between the runs, and can by itself fail a check.", "The indices and the reflectance, at normal incidence, hold well below the gap and above the vibrations, and the polarisability is by Clausius and Mossotti's relation. A single permittivity is a mean over directions, and the single index and the reflectance follow from the mean electronic permittivity. The principal indices are listed lowest first, and the birefringence is their spread.", "Tensors have x along a and y in the plane of a and b, and a Born tensor is that of the atom at its site's listed position, with a row for each direction of the field. An element's sites are numbered in the structure's order.", "The structure's stability wasn't tested in HSE06.", "The remaining notes are on the crystal's structure and ground state.", "The gap in r²SCAN is typically 20 to 30% too narrow, by our tests."], "caution": "Some of these results are doubtful; see the notes after them.", "structure": {"cell": {"a": 3.811, "c": 49.799}, "sites": [["Zn", "2a", 0, 0, 0], ["Zn", "2a", 0, 0, 0.1252], ["Zn", "2a", 0, 0, 0.3126], ["Zn", "2b", "1/3", "2/3", 0.0626], ["Zn", "2b", "1/3", "2/3", 0.2501], ["Zn", "2b", "1/3", "2/3", 0.4375], ["Zn", "2b", "1/3", "2/3", 0.6876], ["Zn", "2b", "1/3", "2/3", 0.875], ["S", "2a", 0, 0, 0.0469], ["S", "2a", 0, 0, 0.172], ["S", "2a", 0, 0, 0.3594], ["S", "2b", "1/3", "2/3", 0.1095], ["S", "2b", "1/3", "2/3", 0.297], ["S", "2b", "1/3", "2/3", 0.4844], ["S", "2b", "1/3", "2/3", 0.7345], ["S", "2b", "1/3", "2/3", 0.9219]], "relaxed_in": "r²SCAN", "starting_structure": "a measured one from the Crystallography Open Database"}, "values": {"electronic_permittivity": 5.14, "refractive_index": 2.27, "principal_refractive_indices": [2.266, 2.266, 2.268], "birefringence": 0.003, "reflectance_below_the_gap": 0.15, "electronic_polarisability_Å3_per_formula_unit": 5.42, "electronic_permittivity_tensor": [[5.13, 0, 0], [0, 5.13, 0], [0, 0, 5.14]], "born_charges_e": [{"site": "Zn1", "mean": 2.0, "tensor": [[2.0, 0, 0], [0, 2.0, 0], [0, 0, 2.01]]}, {"site": "Zn2", "mean": 1.99, "tensor": [[1.97, 0, 0], [0, 1.97, 0], [0, 0, 2.03]]}, {"site": "Zn3", "mean": 2.0}, {"site": "Zn4", "mean": 1.99, "tensor": [[1.99, 0, 0], [0, 1.99, 0], [0, 0, 2.0]]}, {"site": "Zn5", "mean": 2.0}, {"site": "Zn6", "mean": 2.0}, {"site": "Zn7", "mean": 2.0}, {"site": "Zn8", "mean": 2.0}, {"site": "S1", "mean": -2.0, "tensor": [[-1.98, 0, 0], [0, -1.98, 0], [0, 0, -2.02]]}, {"site": "S2", "mean": -2.0}, {"site": "S3", "mean": -2.0}, {"site": "S4", "mean": -2.0, "tensor": [[-1.98, 0, 0], [0, -1.98, 0], [0, 0, -2.02]]}, {"site": "S5", "mean": -2.0}, {"site": "S6", "mean": -2.0}, {"site": "S7", "mean": -2.0}, {"site": "S8", "mean": -2.0}]}, "measured": ["Measured on ZnS (phase not stated): electronic permittivity 5.13 (square of refractive index).", "Measured on ZnS (zincblende, F-43m): electronic permittivity 5.35.", "Measured on ZnS (zincblende, F-43m): electronic permittivity 5.", "Measured on ZnS (phase not stated): refractive index 2.35 (visible to near-IR).", "Measured on ZnS (phase not stated): refractive index 2.36 (at 600 nm).", "Measured on ZnS (phase not stated): refractive index 2.37 (bulk value).", "Measured on ZnS (wurtzite, P63mc): size of the birefringence 0.004 (single crystal, at 1400 nm).", "Measured on ZnS (wurtzite, P63mc): size of the birefringence 0.02."], "ground_state": {"method": "r²SCAN", "program": "dft", "energy_above_hull_meV_per_atom": 0, "magnetic_order": "none"}, "notes_on_the_results": {"notes": ["The field's k-mesh was a little too coarse. So HSE06's response is corrected by two thirds of the change that r²SCAN shows from that mesh to a converged one, since HSE06's electronic permittivity changed by about that share in our tests. Uncorrected, the mean electronic permittivity is 5.08."]}, "run_times": {"this_property": ["HSE06 single point (32 atoms, 25 k-points): 81 s on 16 vCPUs (AMD EPYC).", "HSE06 DFPT permittivity and Born charges with their ground state (32 atoms, 25 k-points): 18 min on 32 vCPUs (AMD EPYC).", "r²SCAN DFPT permittivity and Born charges with their ground state (32 atoms, 25 k-points): 2.6 min on 16 vCPUs (AMD EPYC).", "r²SCAN DFPT permittivity and Born charges with their ground state (32 atoms, 49 k-points, 49-point k-mesh for the density and further k-points of its own for the field's response): 2.2 min on 16 vCPUs (AMD EPYC).", "Together these used 11 vCPU-hours."]}}